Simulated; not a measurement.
{"series": "A molecule breaks one of a surface atom's bonds (the etchant: H₂O; the proton's relay: none; the surface: amorphous Si₂N₂O with 1.7 NH₂, 3.4 OH and 3.4 NH per nm²; the site: 2; the atom's end groups at first: F; the kind of bond: one to the solid; the earlier steps' gas: HF)", "what_changes": "the number of earlier steps on that atom, and where an atom has unlike bonds the one that breaks", "about": "These values are gathered from the members' own records, and the series may have further members that aren't given here. A pair of members is compared in the methods that have both. The methods disagree on it if two put it in opposite orders, each by more than any stated margin, and it's otherwise too close to tell if one is within that margin. Signs are counted likewise. A percentage is null where the mean size is within the margin. Agreement between methods doesn't show that they're right.", "quantities": [{"quantity": "the barrier from the lowest earlier minimum on the surface to the saddle, in eV", "methods_and_checks": ["Plane-wave PAW DFT on slabs in VASP 6.6.1, with no zero-point terms. A learned potential proposed the structures, r²SCAN+rVV10 converged them, and any other method is a single point on those. Where 17 saddles from the same search were set against experiments, mostly for small molecules on silicon and metals, r²SCAN+rVV10's energy from the gas was off by 0.38 eV on average (70% of their mean size), and too low in 16. Against seven measured activation energies of eliminations from silanes, halodisilanes and germanes in the gas, r²SCAN+rVV10 with zero-point terms was off by 0.18 eV on average (8%), and missed our mark on the changes between like reactions (0.28 eV off, or about 100% of their mean size). On those molecules ωB97M-V (7%) and CCSD(T) (5%) met our marks. The highest step of one atom's removal didn't predict the measured activation energies of eight whole etches of Si and SiO₂, and missed our mark. Three of those, all by halogens or their atoms, had a stage for which no path to a stable product was found, and the other five were off by 0.8 eV on average (about 80%). These checks, and any counts of repeated searches, are from calculations in our DFT code, another code. The quickest 26 of 28 steps that were searched afresh in both codes had the same sort of outcome, though in one a search found only a part of the path. Their r²SCAN+rVV10 barriers and other energies differed by a mean 0.018 eV (under 2%), and by at most 0.05 eV but for two reaction energies (0.13 and 0.28 eV), whose searches probably found different products. The other 2 weren't compared. RPBE has no dispersion term, so can put a state that dispersion binds, as it does a large adsorbed molecule, far too high. The methods' agreement is therefore also counted without it."], "members": [{"member": "0, (*N)(*O)₂SiF, bond to *N (a back bond)", "note": "Its own record lists a doubt. Its path passes a lower adduct in which the bond stays as a dative one (intermediate 1, 0.17 eV below the product in r²SCAN+rVV10), and like steps that are written as additions stop at that adduct.", "r²SCAN+rVV10": 1.45, "HSE06-D3(BJ)": 1.56, "rev-vdW-DF2": 1.43, "RPBE": 1.63}, {"member": "0, (*N)(*O)₂SiF, bond to *O (a back bond)", "note": "Its own record lists a doubt.", "r²SCAN+rVV10": 1.55, "HSE06-D3(BJ)": 1.65, "rev-vdW-DF2": 1.5, "RPBE": 1.67}], "agreement": {"margin": 0.03, "all methods but RPBE": {"on_each_member's_sign": {"agree": 2, "disagree": 0}, "on_each_pair's_order": {"agree": 1, "disagree": 0}}, "all methods": {"on_each_member's_sign": {"agree": 2, "disagree": 0}, "on_each_pair's_order": {"agree": 1, "disagree": 0}}, "HSE06-D3(BJ) against r²SCAN+rVV10": {"on_each_member's_sign": {"agree": 2, "disagree": 0}, "on_each_pair's_order": {"agree": 1, "disagree": 0}, "mean_difference": 0.105, "mean_absolute_difference_as_percent_of_the_mean_size": 7.0, "mean_absolute_difference_in_changes_between_members_as_percent_of_their_mean_size": 10.0}, "rev-vdW-DF2 against r²SCAN+rVV10": {"on_each_member's_sign": {"agree": 2, "disagree": 0}, "on_each_pair's_order": {"agree": 1, "disagree": 0}, "mean_difference": -0.035, "mean_absolute_difference_as_percent_of_the_mean_size": 2.3, "mean_absolute_difference_in_changes_between_members_as_percent_of_their_mean_size": 30.0}, "RPBE against r²SCAN+rVV10": {"on_each_member's_sign": {"agree": 2, "disagree": 0}, "on_each_pair's_order": {"agree": 1, "disagree": 0}, "mean_difference": 0.15, "mean_absolute_difference_as_percent_of_the_mean_size": 10.0, "mean_absolute_difference_in_changes_between_members_as_percent_of_their_mean_size": 60.0}}}, {"quantity": "the largest rise on the whole way from the reactants to the products, any desorption included, in eV", "methods_and_checks": ["Plane-wave PAW DFT on slabs in VASP 6.6.1, with no zero-point terms. A learned potential proposed the structures, r²SCAN+rVV10 converged them, and any other method is a single point on those. Where 17 saddles from the same search were set against experiments, mostly for small molecules on silicon and metals, r²SCAN+rVV10's energy from the gas was off by 0.38 eV on average (70% of their mean size), and too low in 16. Against seven measured activation energies of eliminations from silanes, halodisilanes and germanes in the gas, r²SCAN+rVV10 with zero-point terms was off by 0.18 eV on average (8%), and missed our mark on the changes between like reactions (0.28 eV off, or about 100% of their mean size). On those molecules ωB97M-V (7%) and CCSD(T) (5%) met our marks. The highest step of one atom's removal didn't predict the measured activation energies of eight whole etches of Si and SiO₂, and missed our mark. Three of those, all by halogens or their atoms, had a stage for which no path to a stable product was found, and the other five were off by 0.8 eV on average (about 80%). These checks, and any counts of repeated searches, are from calculations in our DFT code, another code. The quickest 26 of 28 steps that were searched afresh in both codes had the same sort of outcome, though in one a search found only a part of the path. Their r²SCAN+rVV10 barriers and other energies differed by a mean 0.018 eV (under 2%), and by at most 0.05 eV but for two reaction energies (0.13 and 0.28 eV), whose searches probably found different products. The other 2 weren't compared. RPBE has no dispersion term, so can put a state that dispersion binds, as it does a large adsorbed molecule, far too high. The methods' agreement is therefore also counted without it."], "members": [{"member": "0, (*N)(*O)₂SiF, bond to *N (a back bond)", "note": "Its own record lists a doubt. Its path passes a lower adduct in which the bond stays as a dative one (intermediate 1, 0.17 eV below the product in r²SCAN+rVV10), and like steps that are written as additions stop at that adduct.", "r²SCAN+rVV10": 1.45, "HSE06-D3(BJ)": 1.56, "rev-vdW-DF2": 1.43, "RPBE": 1.63}, {"member": "0, (*N)(*O)₂SiF, bond to *O (a back bond)", "note": "Its own record lists a doubt.", "r²SCAN+rVV10": 1.55, "HSE06-D3(BJ)": 1.65, "rev-vdW-DF2": 1.5, "RPBE": 1.67}], "agreement": {"margin": 0.03, "all methods but RPBE": {"on_each_member's_sign": {"agree": 2, "disagree": 0}, "on_each_pair's_order": {"agree": 1, "disagree": 0}}, "all methods": {"on_each_member's_sign": {"agree": 2, "disagree": 0}, "on_each_pair's_order": {"agree": 1, "disagree": 0}}, "HSE06-D3(BJ) against r²SCAN+rVV10": {"on_each_member's_sign": {"agree": 2, "disagree": 0}, "on_each_pair's_order": {"agree": 1, "disagree": 0}, "mean_difference": 0.105, "mean_absolute_difference_as_percent_of_the_mean_size": 7.0, "mean_absolute_difference_in_changes_between_members_as_percent_of_their_mean_size": 10.0}, "rev-vdW-DF2 against r²SCAN+rVV10": {"on_each_member's_sign": {"agree": 2, "disagree": 0}, "on_each_pair's_order": {"agree": 1, "disagree": 0}, "mean_difference": -0.035, "mean_absolute_difference_as_percent_of_the_mean_size": 2.3, "mean_absolute_difference_in_changes_between_members_as_percent_of_their_mean_size": 30.0}, "RPBE against r²SCAN+rVV10": {"on_each_member's_sign": {"agree": 2, "disagree": 0}, "on_each_pair's_order": {"agree": 1, "disagree": 0}, "mean_difference": 0.15, "mean_absolute_difference_as_percent_of_the_mean_size": 10.0, "mean_absolute_difference_in_changes_between_members_as_percent_of_their_mean_size": 60.0}}}, {"quantity": "the saddle's energy from the gas, in eV", "methods_and_checks": ["Plane-wave PAW DFT on slabs in VASP 6.6.1, with no zero-point terms. A learned potential proposed the structures, r²SCAN+rVV10 converged them, and any other method is a single point on those. Where 17 saddles from the same search were set against experiments, mostly for small molecules on silicon and metals, r²SCAN+rVV10's energy from the gas was off by 0.38 eV on average (70% of their mean size), and too low in 16. Against seven measured activation energies of eliminations from silanes, halodisilanes and germanes in the gas, r²SCAN+rVV10 with zero-point terms was off by 0.18 eV on average (8%), and missed our mark on the changes between like reactions (0.28 eV off, or about 100% of their mean size). On those molecules ωB97M-V (7%) and CCSD(T) (5%) met our marks. The highest step of one atom's removal didn't predict the measured activation energies of eight whole etches of Si and SiO₂, and missed our mark. Three of those, all by halogens or their atoms, had a stage for which no path to a stable product was found, and the other five were off by 0.8 eV on average (about 80%). These checks, and any counts of repeated searches, are from calculations in our DFT code, another code. The quickest 26 of 28 steps that were searched afresh in both codes had the same sort of outcome, though in one a search found only a part of the path. Their r²SCAN+rVV10 barriers and other energies differed by a mean 0.018 eV (under 2%), and by at most 0.05 eV but for two reaction energies (0.13 and 0.28 eV), whose searches probably found different products. The other 2 weren't compared. RPBE has no dispersion term, so can put a state that dispersion binds, as it does a large adsorbed molecule, far too high. The methods' agreement is therefore also counted without it."], "members": [{"member": "0, (*N)(*O)₂SiF, bond to *N (a back bond)", "note": "Its own record lists a doubt. Its path passes a lower adduct in which the bond stays as a dative one (intermediate 1, 0.17 eV below the product in r²SCAN+rVV10), and like steps that are written as additions stop at that adduct.", "r²SCAN+rVV10": 0.61, "HSE06-D3(BJ)": 0.74, "rev-vdW-DF2": 0.63, "RPBE": 1.19}, {"member": "0, (*N)(*O)₂SiF, bond to *O (a back bond)", "note": "Its own record lists a doubt.", "r²SCAN+rVV10": 0.71, "HSE06-D3(BJ)": 0.83, "rev-vdW-DF2": 0.7, "RPBE": 1.23}], "agreement": {"margin": 0.03, "all methods but RPBE": {"on_each_member's_sign": {"agree": 2, "disagree": 0}, "on_each_pair's_order": {"agree": 1, "disagree": 0}}, "all methods": {"on_each_member's_sign": {"agree": 2, "disagree": 0}, "on_each_pair's_order": {"agree": 1, "disagree": 0}}, "HSE06-D3(BJ) against r²SCAN+rVV10": {"on_each_member's_sign": {"agree": 2, "disagree": 0}, "on_each_pair's_order": {"agree": 1, "disagree": 0}, "mean_difference": 0.125, "mean_absolute_difference_as_percent_of_the_mean_size": 18.9, "mean_absolute_difference_in_changes_between_members_as_percent_of_their_mean_size": 10.0}, "rev-vdW-DF2 against r²SCAN+rVV10": {"on_each_member's_sign": {"agree": 2, "disagree": 0}, "on_each_pair's_order": {"agree": 1, "disagree": 0}, "mean_difference": 0.005, "mean_absolute_difference_as_percent_of_the_mean_size": 2.3, "mean_absolute_difference_in_changes_between_members_as_percent_of_their_mean_size": 30.0}, "RPBE against r²SCAN+rVV10": {"on_each_member's_sign": {"agree": 2, "disagree": 0}, "on_each_pair's_order": {"agree": 1, "disagree": 0}, "mean_difference": 0.55, "mean_absolute_difference_as_percent_of_the_mean_size": 83.3, "mean_absolute_difference_in_changes_between_members_as_percent_of_their_mean_size": 60.0}}}, {"quantity": "the adsorption energy, in eV", "methods_and_checks": ["Plane-wave PAW DFT on slabs in VASP 6.6.1, with no zero-point terms. A learned potential proposed the structures, r²SCAN+rVV10 converged them, and any other method is a single point on those. Where 17 saddles from the same search were set against experiments, mostly for small molecules on silicon and metals, r²SCAN+rVV10's energy from the gas was off by 0.38 eV on average (70% of their mean size), and too low in 16. Against seven measured activation energies of eliminations from silanes, halodisilanes and germanes in the gas, r²SCAN+rVV10 with zero-point terms was off by 0.18 eV on average (8%), and missed our mark on the changes between like reactions (0.28 eV off, or about 100% of their mean size). On those molecules ωB97M-V (7%) and CCSD(T) (5%) met our marks. The highest step of one atom's removal didn't predict the measured activation energies of eight whole etches of Si and SiO₂, and missed our mark. Three of those, all by halogens or their atoms, had a stage for which no path to a stable product was found, and the other five were off by 0.8 eV on average (about 80%). These checks, and any counts of repeated searches, are from calculations in our DFT code, another code. The quickest 26 of 28 steps that were searched afresh in both codes had the same sort of outcome, though in one a search found only a part of the path. Their r²SCAN+rVV10 barriers and other energies differed by a mean 0.018 eV (under 2%), and by at most 0.05 eV but for two reaction energies (0.13 and 0.28 eV), whose searches probably found different products. The other 2 weren't compared. RPBE has no dispersion term, so can put a state that dispersion binds, as it does a large adsorbed molecule, far too high. The methods' agreement is therefore also counted without it."], "members": [{"member": "0, (*N)(*O)₂SiF, bond to *N (a back bond)", "note": "Its own record lists a doubt. Its path passes a lower adduct in which the bond stays as a dative one (intermediate 1, 0.17 eV below the product in r²SCAN+rVV10), and like steps that are written as additions stop at that adduct.", "r²SCAN+rVV10": -0.84, "HSE06-D3(BJ)": -0.82, "rev-vdW-DF2": -0.8, "RPBE": -0.44}, {"member": "0, (*N)(*O)₂SiF, bond to *O (a back bond)", "note": "Its own record lists a doubt.", "r²SCAN+rVV10": -0.84, "HSE06-D3(BJ)": -0.81, "rev-vdW-DF2": -0.8, "RPBE": -0.44}], "agreement": {"margin": 0.03, "all methods but RPBE": {"on_each_member's_sign": {"agree": 2, "disagree": 0}, "on_each_pair's_order": {"agree": 0, "disagree": 0, "too_close_to_tell": 1}}, "all methods": {"on_each_member's_sign": {"agree": 2, "disagree": 0}, "on_each_pair's_order": {"agree": 0, "disagree": 0, "too_close_to_tell": 1}}, "HSE06-D3(BJ) against r²SCAN+rVV10": {"on_each_member's_sign": {"agree": 2, "disagree": 0}, "on_each_pair's_order": {"agree": 0, "disagree": 0, "too_close_to_tell": 1}, "mean_difference": 0.025, "mean_absolute_difference_as_percent_of_the_mean_size": 3.0, "mean_absolute_difference_in_changes_between_members_as_percent_of_their_mean_size": null}, "rev-vdW-DF2 against r²SCAN+rVV10": {"on_each_member's_sign": {"agree": 2, "disagree": 0}, "on_each_pair's_order": {"agree": 0, "disagree": 0, "too_close_to_tell": 1}, "mean_difference": 0.04, "mean_absolute_difference_as_percent_of_the_mean_size": 4.8, "mean_absolute_difference_in_changes_between_members_as_percent_of_their_mean_size": null}, "RPBE against r²SCAN+rVV10": {"on_each_member's_sign": {"agree": 2, "disagree": 0}, "on_each_pair's_order": {"agree": 0, "disagree": 0, "too_close_to_tell": 1}, "mean_difference": 0.4, "mean_absolute_difference_as_percent_of_the_mean_size": 47.6, "mean_absolute_difference_in_changes_between_members_as_percent_of_their_mean_size": null}}}, {"quantity": "the reaction energy, in eV", "methods_and_checks": ["Plane-wave PAW DFT on slabs in VASP 6.6.1, with no zero-point terms. A learned potential proposed the structures, r²SCAN+rVV10 converged them, and any other method is a single point on those. Where 17 saddles from the same search were set against experiments, mostly for small molecules on silicon and metals, r²SCAN+rVV10's energy from the gas was off by 0.38 eV on average (70% of their mean size), and too low in 16. Against seven measured activation energies of eliminations from silanes, halodisilanes and germanes in the gas, r²SCAN+rVV10 with zero-point terms was off by 0.18 eV on average (8%), and missed our mark on the changes between like reactions (0.28 eV off, or about 100% of their mean size). On those molecules ωB97M-V (7%) and CCSD(T) (5%) met our marks. The highest step of one atom's removal didn't predict the measured activation energies of eight whole etches of Si and SiO₂, and missed our mark. Three of those, all by halogens or their atoms, had a stage for which no path to a stable product was found, and the other five were off by 0.8 eV on average (about 80%). These checks, and any counts of repeated searches, are from calculations in our DFT code, another code. The quickest 26 of 28 steps that were searched afresh in both codes had the same sort of outcome, though in one a search found only a part of the path. Their r²SCAN+rVV10 barriers and other energies differed by a mean 0.018 eV (under 2%), and by at most 0.05 eV but for two reaction energies (0.13 and 0.28 eV), whose searches probably found different products. The other 2 weren't compared. RPBE has no dispersion term, so can put a state that dispersion binds, as it does a large adsorbed molecule, far too high. The methods' agreement is therefore also counted without it."], "members": [{"member": "0, (*N)(*O)₂SiF, bond to *N (a back bond)", "note": "Its own record lists a doubt. Its path passes a lower adduct in which the bond stays as a dative one (intermediate 1, 0.17 eV below the product in r²SCAN+rVV10), and like steps that are written as additions stop at that adduct.", "r²SCAN+rVV10": -0.34, "HSE06-D3(BJ)": -0.23, "rev-vdW-DF2": -0.13, "RPBE": 0.41}, {"member": "0, (*N)(*O)₂SiF, bond to *O (a back bond)", "note": "Its own record lists a doubt.", "r²SCAN+rVV10": -0.22, "HSE06-D3(BJ)": -0.12, "rev-vdW-DF2": -0.15, "RPBE": 0.3}], "agreement": {"margin": 0.03, "all methods but RPBE": {"on_each_member's_sign": {"agree": 2, "disagree": 0}, "on_each_pair's_order": {"agree": 0, "disagree": 0, "too_close_to_tell": 1}}, "all methods": {"on_each_member's_sign": {"agree": 0, "disagree": 2}, "on_each_pair's_order": {"agree": 0, "disagree": 1}}, "HSE06-D3(BJ) against r²SCAN+rVV10": {"on_each_member's_sign": {"agree": 2, "disagree": 0}, "on_each_pair's_order": {"agree": 1, "disagree": 0}, "mean_difference": 0.105, "mean_absolute_difference_as_percent_of_the_mean_size": 37.5, "mean_absolute_difference_in_changes_between_members_as_percent_of_their_mean_size": 8.3}, "rev-vdW-DF2 against r²SCAN+rVV10": {"on_each_member's_sign": {"agree": 2, "disagree": 0}, "on_each_pair's_order": {"agree": 0, "disagree": 0, "too_close_to_tell": 1}, "mean_difference": 0.14, "mean_absolute_difference_as_percent_of_the_mean_size": 50.0, "mean_absolute_difference_in_changes_between_members_as_percent_of_their_mean_size": 116.7}, "RPBE against r²SCAN+rVV10": {"on_each_member's_sign": {"agree": 0, "disagree": 2}, "on_each_pair's_order": {"agree": 0, "disagree": 1}, "mean_difference": 0.635, "mean_absolute_difference_as_percent_of_the_mean_size": 226.8, "mean_absolute_difference_in_changes_between_members_as_percent_of_their_mean_size": 191.7}}}]}